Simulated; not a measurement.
{"formula": "TaNiGe", "space_group": "Pnma", "property": "core-level shift in X-ray photoemission", "of": {"line": "Ge 3d", "reference": "germanium, in space group 227"}, "method": {"name": "r²SCAN without spin–orbit coupling, with a core electron lifted to the Fermi level on one atom in a supercell of 48 atoms, and the valence electrons relaxed (ΔSCF). Our own script subtracts the reference crystal's result", "program": "VASP 6.6.1, with our DFT code and pydefect 0.10.1 for a charged supercell's images", "known_error": "In our tests on 43 lines of metals it missed the measured shifts by 0.3 eV on average, and Pd's and Pt's in intermetallics were about 0.6 too high."}, "notes": ["The reference is counted from its valence band's top, so the shift is higher than it would be from its Fermi level, by up to its gap. The reference's hole is corrected for its periodic images, and that is subtracted with it.", "A positive shift is a higher binding energy than the reference's. The initial-state part is from the level's depth in the ground state, and the screening part is positive where the hole is screened less well than in the reference. Satellites, vibrations and surfaces are left out.", "The level's depth is from the crystal's own cell, and the screening part from two runs of the supercell with the same settings, with the hole and without. There the hole's atom is a species of its own, and the others may have softer PAW files.", "The reference was calculated at its measured structure."], "structure": {"cell": {"a": 6.26, "b": 3.746, "c": 7.15}, "sites": [["Ta", "4c", 0.0146, 0.25, 0.1763], ["Ni", "4c", 0.1636, 0.25, 0.5738], ["Ge", "4c", 0.2857, 0.25, 0.8866]], "relaxed_in": "r²SCAN", "starting_structure": "a calculated one from the Materials Project"}, "values": {"binding_energy_from_the_fermi_level_eV": 28.53, "binding_energy_shift_eV": -0.83, "initial_state_part_eV": -0.6, "screening_part_eV": -0.23, "counted_from": "the Fermi level", "reference_counted_from": "the valence band's top"}, "ground_state": {"method": "r²SCAN", "program": "our DFT code", "energy_above_hull_meV_per_atom": 0, "magnetic_order": "none"}, "run_times": {"this_property": ["Our DFT code, r²SCAN DFPT permittivity and Born charges with their ground state (2 atoms, 9×9×9 k-mesh, 9×9×9 k-mesh for the density and further k-points of its own for the field's response): 6 s on 4 vCPUs (AMD EPYC).", "pydefect, image-charge correction: 3 s on 4 vCPUs (AMD EPYC).", "Its runs, timed or not, include those on its reference."]}}